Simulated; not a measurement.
{"formula": "FeSi", "space_group": "P2_13", "property": "the optical frequencies, with the atoms that move in each", "method": {"name": "lattice dynamics at Γ, starting from the crystal as relaxed in LAK", "program": "VASP 6.6.1", "run_in": "LAK", "as_run": ["VASP calculated the vibrations at Γ from displacements in LAK, for the relaxed crystal, in its magnetic order and averaged over that order's domains."], "in_general": "The harmonic frequencies at the zone centre of the primitive cell are calculated in the ground state's own method and magnetic order, for a metal or an insulator. They leave out the longitudinal shift, anharmonicity and the rest of the zone, so they can't show that a crystal is stable. Against 15 or more crystals' measurements, r²SCAN's and HSE06's highest frequency was typically 2 or 3% off, more if soft. Our DFT code gives the force constants, or VASP the forces on displaced atoms, from which our own scripts take them. The scripts impose the crystal's symmetry and the acoustic sum rule, and find the modes."}, "notes": ["VASP calculated the vibrations at Γ from displacements in LAK, for the relaxed crystal, in its magnetic order and averaged over that order's domains."], "structure": {"cell": {"a": 4.507}, "sites": [["Fe", "4a", 0.1099, 0.1099, 0.1099], ["Si", "4a", 0.4037, 0.4037, 0.4037]], "relaxed_in": "LAK", "starting_structure": "a calculated one from the Materials Project"}, "values": {"lowest_optical_vibration_at_Γ_in_cm⁻¹": 207, "highest_vibration_at_Γ_without_the_longitudinal_shift_in_cm⁻¹": 437}, "notes_on_the_results": {"notes": ["Optical vibrations at Γ in cm⁻¹, each with the element that has the largest share of its kinetic energy: 207 (×2, 59% Fe), 219 (×3, 65% Fe), 232 (97% Fe), 242 (×3, 70% Fe), 318 (×2, 59% Si), 319 (×3, 59% Si), 335 (×3, 65% Si), 389 (97% Si), 437 (×3, 77% Si).", "Each element's frequency in cm⁻¹, if one of its atoms moved in every primitive cell, all in step, with the other atoms held, as a root mean square over sites and directions: Fe 255 and Si 322. The root mean square of all the frequencies at Γ, with the three acoustic ones as zero, is 291 cm⁻¹."]}, "run_times": {"this_calculation": ["VASP, LAK forces in one displaced cell for Γ phonons, 24 runs (16 atoms, 504 k-points, spin-polarised): 67 min to 2.2 h each on 16 vCPUs, summing to 35 h."]}}